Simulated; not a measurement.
{"material": "amorphous Bi₄₄Ge₅Te₅₁ oxide", "nominal_atomic_percent": {"Bi": 15.83, "Ge": 1.8, "O": 64.03, "Te": 18.35}, "how_its_cells_were_made": "The learned potential PET-MAD-S 1.6 cooled 6 melts of about 101 atoms (starting temperature 3500 to 4200 K) at 77 to 92 K/ps, with its pressure corrected to DFT's, to 45% of their starting temperature, and then to 300 K in a few ps. VASP, in r²SCAN+rVV10 without spin, then relaxed each glass's atoms and volume at 0 K. Springs kept the hot anions from pairing. So fast a quench leaves more disorder than a real glass has, and the composition may really crystallise or unmix.", "cell": "Number 1 of 6. One cell's values scatter about the glass's.", "atoms_in_the_cell": {"Bi": 16, "Ge": 2, "O": 64, "Te": 18}, "structure": {"method": "A learned potential's quench, last relaxed in r²SCAN+rVV10 by our DFT code.", "cubic_cell_side_angstrom": 11.774, "positions_angstrom": {"Bi": [[7.15, 10.06, 10.52], [7.73, 7.72, 2.64], [9.52, 10.66, 1.65], [1.63, 5.1, 2.08], [10.5, 9.51, 9.06], [5.72, 10.16, 3.66], [3.39, 11.32, 9.21], [0.34, 0.85, 7.76], [9.74, 4.73, 3.64], [7.02, 1.71, 2.04], [9.36, 3.18, 7.21], [6.49, 3.0, 9.47], [4.65, 5.16, 7.2], [8.33, 6.09, 9.04], [3.95, 1.71, 6.2], [1.1, 11.31, 0.0]], "Ge": [[3.18, 3.49, 9.91], [7.73, 5.65, 5.62]], "O": [[4.88, 9.29, 6.42], [0.9, 5.65, 8.65], [5.18, 1.13, 0.91], [6.12, 8.18, 3.92], [7.96, 4.11, 4.75], [7.62, 0.59, 9.87], [1.0, 8.15, 7.63], [3.5, 5.87, 3.05], [3.76, 3.44, 11.61], [11.5, 0.66, 5.53], [5.87, 10.22, 8.76], [11.3, 3.81, 7.9], [10.35, 5.94, 10.02], [7.31, 3.12, 0.47], [5.86, 0.45, 5.78], [8.33, 9.41, 8.94], [6.24, 4.99, 8.68], [5.97, 6.74, 1.45], [11.16, 1.12, 0.86], [1.29, 5.54, 11.16], [8.88, 5.36, 6.94], [3.43, 9.84, 3.86], [6.4, 7.86, 10.52], [9.98, 11.18, 10.71], [1.66, 3.7, 3.73], [7.7, 5.56, 11.18], [8.64, 3.88, 9.2], [1.26, 11.4, 9.55], [4.26, 2.56, 8.88], [6.19, 6.22, 6.15], [10.02, 7.91, 7.53], [8.47, 5.25, 1.92], [2.85, 0.1, 7.21], [1.96, 11.58, 2.23], [3.45, 6.99, 7.14], [9.71, 8.5, 11.42], [9.42, 2.68, 2.61], [1.78, 2.48, 6.23], [7.79, 9.97, 2.62], [0.4, 6.4, 3.34], [3.16, 9.29, 8.6], [1.54, 3.03, 9.55], [8.56, 6.71, 4.49], [10.11, 1.46, 8.82], [10.21, 8.49, 2.84], [8.18, 0.41, 0.85], [4.4, 4.08, 5.07], [3.44, 5.19, 9.51], [0.55, 8.18, 1.17], [11.11, 3.59, 5.23], [6.94, 2.31, 7.46], [11.63, 8.45, 5.21], [10.12, 0.01, 3.4], [11.58, 3.78, 1.68], [8.7, 0.72, 5.77], [7.42, 10.02, 6.23], [2.61, 1.05, 11.54], [3.48, 0.84, 4.28], [2.91, 10.01, 11.57], [3.85, 7.47, 11.69], [4.99, 3.43, 2.36], [0.4, 7.9, 10.4], [5.15, 9.66, 1.47], [10.76, 10.91, 7.4]], "Te": [[5.58, 6.45, 11.45], [10.13, 11.19, 5.33], [3.48, 8.88, 1.19], [11.71, 4.28, 9.71], [0.25, 8.31, 3.14], [8.77, 4.32, 0.33], [2.21, 11.25, 4.04], [1.13, 4.06, 5.5], [7.23, 0.35, 7.02], [3.56, 2.03, 1.15], [9.29, 1.14, 10.56], [11.24, 2.05, 2.48], [11.48, 7.21, 6.62], [2.98, 8.77, 6.82], [10.99, 7.19, 11.72], [5.05, 4.94, 3.5], [2.01, 6.72, 9.82], [6.5, 8.93, 7.43]]}}, "density": {"method": "The volume that VASP's r²SCAN+rVV10 gave after the learned potential's quench.", "known_error": "It was 4% from the measured density (root mean square) in 45 oxide glasses and dense films.", "g_per_cm3": 6.93}, "thermal_conductivity": {"method": "Calculated by the harmonic theory of Allen and Feldman, in r²SCAN+rVV10 without spin, by our plane-wave PAW DFT code. That relaxed the cell's atoms again at its volume, to 0.003 eV/Å, and found its force constants by perturbation theory, at 500 eV and Γ. They were interpolated to 4×4×4 wavevectors, with the long-ranged forces of the Born charges. A mode's diffusivity sums its couplings to the others by the heat flux, and we gave that sum's delta function a Gaussian's standard deviation of 0.82 meV, which is four spacings of the lower half of the modes. The modes have Bose–Einstein statistics, and the structure is frozen at every temperature. Anharmonicity, the long free paths of sound waves, any electrons' heat and a film's interfaces are left out.", "known_error": "It usually reads low, and it failed its check on films. For about 55 bulk oxide glasses at room temperature, it gave a median 0.8 of the measured value, and 0.65 to 1.1 for eight in ten. About a quarter of those were measured as diffusivities, which we multiplied by our own heat capacities. For 19 oxide and nitride films the median was 0.8 too, but that range was 0.5 to 1.6, and it predicted the changes between one laboratory's films no better than assuming none. In–Zn and In–Ga–Zn oxides read 0.45 to 0.75, and no oxide of Hf or Zr could be checked. Other temperatures are nearly unchecked, and the cold values can be much lower still, as Si₃N₄'s was at 100 K.", "cautions": ["Some of these results are doubtful; see the notes after them."], "at_300_k_w_per_m_k": 0.468, "along_x_y_and_z_at_300_k_w_per_m_k": [0.51, 0.417, 0.478], "by_temperature_w_per_m_k": {"100 K": 0.28, "150 K": 0.353, "200 K": 0.405, "250 K": 0.442, "300 K": 0.468, "400 K": 0.501, "500 K": 0.52, "600 K": 0.532}, "notes_on_the_results": {"cautions": ["In this cell, the Bragg reflections are near or over our limit for a glass, so there may be some crystalline order."]}}, "dielectric_response": {"method": "Perturbation theory in r²SCAN+rVV10 by our DFT code, on a shifted 2×2×2 mesh, with the ions' part from the harmonic modes at Γ. One soft mode can dominate that part in a cell.", "known_error": "These weren't themselves checked against measurements. In 356 oxide cells both constants were a median 2% above those of a method in VASP, whose static constant erred by about 25% against measured oxides. That one was 1.6 to 1.8 times too high for five of nine films with much La or Zr, and only 0.4 to 0.6 of the four highest measured constants, those of Nb₂O₅, SrTa₂O₆, LaLuO₃ and a bismuth borate.", "electronic_dielectric_constant": 4.8, "static_dielectric_constant": 23.8, "mean_born_charges_e": {"Bi": 4.32, "Ge": 3.56, "O": -2.32, "Te": 4.0}}, "run_times": ["r²SCAN+rVV10 relaxation, perturbation theory with a field and Allen–Feldman sums in our DFT code (100 atoms): 753 s on 16 vCPUs (AMD EPYC)."]}